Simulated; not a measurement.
{"material": "amorphous SiO₂/largely crystalline HfO₂ with an oxide layer of 75% Ta and 25% Ca", "family": "dipole layers between amorphous silica and largely crystalline hafnia", "design": {"dopant": "Ca", "codopant": "Ta", "share": 75}, "added_cations_1e14_per_cm2": {"Ca": 1.81, "Ta": 5.44}, "method": "Learned potentials made this structure. NEP89 quenched the two films, and PET-MAD relaxed them, and then, with every mass set to 25 u, melted the middle of the stack at 5000 K, held it at 3200 K for 4.5 ps, cooled it to 1400 K in 9 ps and then to 100 K, and relaxed it. r²SCAN at 500 eV (PAW, Γ point, dipole correction) then relaxed it for up to 12 steps, towards 0.12 eV/Å. Atoms tagged 0 stayed where the potentials put them, and those tagged 2 moved as one body. The undoped stacks' and crystalline oxides' values were calculated beforehand in the DFT code, with the same PAW files. A threshold shift is the vacuum step of a blank, which is the same stack with a layer of HfO₂, less this stack's.", "check_against_measurements": "This method missed its check: for six elements, differences between mean shifts were 0.32 V off, where 0.25 was allowed and predicting no change gives 0.44. That supports a large change's direction, and not its size. The other quantities are unchecked. No measured shift was compared for Ca.", "limits": "There is no silicon channel, gate metal or fixed charge, and the layer was put at the interface by hand. The potentials have no explicit long-range electrostatics. PET-MAD's energies favour large dipoles more than r²SCAN's do, so it probably exaggerates differences between layers. The slab's free faces can set its gap. The melt's height is fixed by an assumed volume for each oxide, which the added thickness mostly repeats.", "note": "This is one small glass. Its step scatters from glass to glass by 0.6 to 1.2 V, depending on the layer, so only the mean of many is a prediction. A state's shares are as the DFT code divides it among the atoms, and another division would give other shares.", "zero_of_the_shifts": "The blank only adds HfO₂ to HfO₂, which should shift nothing, yet its vacuum step lies 0.26 ± 0.05 V from that of the stack with no layer, for an unknown cause. So the zero of these shifts is unsure by about that much, and those from the blank were mostly more negative than the measured ones.", "threshold_shift_of_all_cells_V": {"mean": -0.268, "standard_error": 0.07, "cells": 128, "mean_from_the_stack_with_no_layer": -0.003}, "r2SCAN": {"vacuum_step_hafnia_less_silica_eV": -0.945, "slab_gap_eV": 4.064, "highest_filled_state_shares": {"O": 0.93, "Si": 0.0, "Hf": 0.04, "Ca": 0.01, "Ta": 0.02}, "lowest_empty_state_shares": {"O": 0.39, "Si": 0.01, "Hf": 0.18, "Ca": 0.0, "Ta": 0.42}, "threshold_shift_V": -0.473, "largest_force_left_eV_per_angstrom": 0.094, "dopants": {"Ca": {"effective_coordination_number": 4.73, "oxygen_bond_angstrom": 2.353, "share_of_its_oxygens_on_Si": 0.3, "share_of_its_oxygens_on_Hf": 0.6}, "Ta": {"effective_coordination_number": 5.01, "oxygen_bond_angstrom": 1.935, "share_of_its_oxygens_on_Si": 0.34, "share_of_its_oxygens_on_Hf": 0.55}}, "Si_O_Si_bridges": 42, "oxygens_on_one_Si": 12, "O_O_bonds": 0}, "structure_from_the_learned_potentials": {"cell_angstrom": [10.5, 10.5, 30.0], "elements": "O O O O O O Si O O O O O Si Si O O Si O O Si O O Si Si O O O Si O Si Si O O O O O Si O O O Si O O Si Si Si O Si Si Si Si Si O O Si Si O O O O O Si O O Si O O O O O O O Hf O Hf Hf O Hf Hf Hf O Hf O O O O O O O Hf Hf O Hf Hf O O O O Hf O O O Hf O O O O Hf O O O O O Hf O O O Hf Hf Hf O Hf O O O Hf Hf O O O O O O O O O O Hf Hf O O O Hf O Ca O O Ta O O Ta O O Ta O O O O Ta O O Ca O O Ta Ta O O O", "tags": "1101110100001111010000111111010101100110101000101111100111111001100000012111212122221221212121112122112121121112211121111222212211221222212111221111111111111111111111111", "positions_angstrom": [[8.96, 4.244, 11.253], [1.121, 4.147, 11.31], [5.738, 10.232, 6.552], [4.224, 8.475, 13.115], [4.271, 5.796, 13.924], [5.294, 1.21, 10.409], [6.43, 6.566, 7.78], [10.199, 4.453, 13.669], [1.25, 0.537, 7.665], [0.655, 1.933, 5.545], [3.642, 8.702, 6.99], [6.142, 5.999, 9.302], [5.109, 2.532, 11.359], [5.35, 7.304, 10.136], [10.059, 1.262, 9.311], [10.449, 0.775, 12.565], [0.728, 7.141, 8.181], [2.005, 2.032, 9.907], [9.621, 7.134, 5.634], [8.644, 1.46, 8.519], [10.139, 5.967, 7.939], [3.02, 0.403, 5.872], [5.03, 7.072, 13.22], [1.348, 1.006, 13.324], [8.006, 10.09, 12.605], [5.22, 1.793, 12.825], [10.1, 8.861, 11.653], [4.364, 4.927, 15.326], [0.461, 9.756, 5.439], [6.347, 8.555, 15.336], [0.999, 1.764, 8.702], [5.38, 6.754, 11.656], [2.16, 6.698, 7.529], [0.882, 7.421, 9.752], [6.285, 3.622, 11.134], [4.944, 6.432, 7.066], [1.363, 0.512, 6.048], [7.873, 2.464, 9.531], [1.08, 1.569, 14.835], [7.773, 0.113, 8.293], [4.588, 10.328, 9.934], [8.379, 9.39, 6.123], [0.191, 4.078, 16.46], [7.14, 9.61, 7.18], [4.124, 10.233, 6.929], [3.674, 7.267, 7.701], [3.77, 3.413, 11.123], [10.28, 2.947, 6.529], [0.577, 7.628, 11.306], [9.575, 9.91, 12.757], [2.977, 9.143, 12.352], [7.832, 3.098, 11.026], [10.473, 0.268, 19.607], [0.056, 8.493, 7.586], [9.87, 8.713, 6.133], [2.219, 2.977, 11.21], [1.997, 7.898, 12.029], [10.387, 6.337, 11.952], [8.207, 5.538, 16.596], [7.922, 2.128, 12.314], [2.167, 2.153, 12.586], [9.252, 5.818, 6.582], [8.962, 2.128, 7.067], [5.601, 8.996, 10.102], [10.286, 4.723, 12.088], [9.746, 4.379, 5.938], [3.961, 7.389, 9.296], [6.796, 8.162, 7.843], [7.65, 5.815, 6.988], [4.055, 0.388, 8.423], [0.745, 3.134, 7.845], [3.375, 9.95, 10.98], [5.187, 6.672, 23.03], [8.723, 7.17, 20.899], [5.255, 0.226, 18.852], [9.148, 4.117, 18.083], [5.186, 2.788, 24.504], [6.926, 8.183, 20.399], [3.436, 4.084, 24.134], [1.87, 0.09, 18.628], [1.687, 2.789, 24.506], [6.938, 9.335, 24.131], [10.437, 0.305, 22.745], [6.937, 2.834, 22.549], [3.664, 6.811, 18.954], [5.189, 8.04, 24.502], [5.186, 10.481, 24.556], [1.821, 6.404, 17.364], [3.435, 2.834, 22.549], [1.517, 5.663, 19.157], [3.437, 9.335, 24.131], [5.082, 9.34, 20.438], [6.934, 4.084, 24.134], [10.435, 2.324, 20.403], [3.404, 9.222, 18.251], [0.34, 4.052, 19.55], [3.437, 0.306, 22.742], [2.237, 10.168, 13.36], [8.685, 6.671, 23.032], [10.44, 8.085, 22.545], [1.743, 9.27, 20.253], [8.563, 1.766, 20.97], [10.437, 9.332, 24.133], [5.25, 1.562, 20.844], [3.438, 5.557, 22.744], [7.258, 1.868, 14.879], [8.814, 0.228, 17.006], [1.686, 6.67, 23.029], [8.056, 3.105, 16.788], [8.494, 9.682, 20.683], [7.826, 4.364, 19.563], [8.687, 8.04, 24.503], [8.686, 10.481, 24.561], [6.848, 2.919, 20.428], [6.967, 9.538, 18.765], [9.849, 6.123, 18.541], [10.438, 2.832, 22.552], [6.196, 2.533, 16.739], [10.173, 8.607, 20.487], [3.59, 2.767, 20.437], [1.79, 1.798, 20.924], [5.188, 1.421, 23.031], [3.438, 8.084, 22.547], [1.686, 5.23, 24.557], [5.186, 5.23, 24.558], [5.169, 5.414, 19.177], [1.687, 1.421, 23.033], [8.688, 2.79, 24.506], [6.838, 6.842, 18.727], [5.224, 4.152, 20.765], [8.683, 5.23, 24.56], [6.935, 5.557, 22.744], [1.611, 6.809, 20.803], [6.94, 8.085, 22.546], [1.686, 8.039, 24.5], [6.939, 0.309, 22.744], [1.688, 10.48, 24.559], [3.468, 8.189, 20.4], [10.436, 4.085, 24.135], [1.68, 1.972, 17.595], [5.281, 6.836, 20.896], [2.545, 7.755, 15.367], [8.689, 1.422, 23.035], [10.434, 5.557, 22.746], [0.938, 6.122, 15.232], [6.315, 7.356, 14.182], [6.939, 1.512, 18.87], [6.806, 0.902, 13.434], [4.431, 5.87, 16.653], [5.207, 0.851, 16.982], [3.423, 7.599, 16.918], [7.734, 8.411, 16.195], [9.906, 9.537, 14.333], [1.531, 2.904, 16.072], [9.424, 2.163, 18.648], [6.219, 9.944, 14.524], [1.033, 9.873, 16.917], [10.012, 7.494, 16.227], [9.899, 9.359, 16.217], [5.494, 3.669, 18.232], [9.453, 8.728, 18.464], [8.208, 3.992, 14.723], [5.11, 8.373, 16.344], [5.581, 3.89, 15.313], [8.556, 0.295, 18.897], [8.457, 7.054, 17.582], [3.481, 1.209, 19.13], [2.907, 4.078, 15.444], [3.068, 4.374, 19.364]]}, "structure_after_r2SCAN": {"cell_angstrom": [10.5, 10.5, 30.0], "elements": "O O O O O O Si O O O O O Si Si O O Si O O Si O O Si Si O O O Si O Si Si O O O O O Si O O O Si O O Si Si Si O Si Si Si Si Si O O Si Si O O O O O Si O O Si O O O O O O O Hf O Hf Hf O Hf Hf Hf O Hf O O O O O O O Hf Hf O Hf Hf O O O O Hf O O O Hf O O O O Hf O O O O O Hf O O O Hf Hf Hf O Hf O O O Hf Hf O O O O O O O O O O Hf Hf O O O Hf O Ca O O Ta O O Ta O O Ta O O O O Ta O O Ca O O Ta Ta O O O", "tags": "1101110100001111010000111111010101100110101000101111100111111001100000012111212122221221212121112122112121121112211121111222212211221222212111221111111111111111111111111", "positions_angstrom": [[9.003, 4.382, 11.102], [1.162, 4.237, 11.114], [5.738, 10.232, 6.552], [4.223, 8.518, 13.029], [4.247, 5.852, 13.823], [5.35, 1.246, 10.37], [6.43, 6.566, 7.78], [10.31, 4.384, 13.51], [1.25, 0.537, 7.665], [0.655, 1.933, 5.545], [3.642, 8.702, 6.99], [6.142, 5.999, 9.302], [5.141, 2.619, 11.253], [5.362, 7.326, 10.106], [10.061, 1.254, 9.301], [10.553, 0.792, 12.275], [0.728, 7.141, 8.181], [2.025, 2.017, 9.885], [9.621, 7.134, 5.634], [8.644, 1.46, 8.519], [10.139, 5.967, 7.939], [3.02, 0.403, 5.872], [5.024, 7.118, 13.143], [1.345, 1.103, 13.187], [8.014, 10.306, 12.327], [5.24, 1.95, 12.747], [9.979, 8.865, 11.465], [4.34, 4.958, 15.203], [0.461, 9.756, 5.439], [6.362, 8.628, 15.156], [0.999, 1.764, 8.702], [5.393, 6.763, 11.605], [2.16, 6.698, 7.529], [0.917, 7.399, 9.742], [6.309, 3.71, 11.01], [4.944, 6.432, 7.066], [1.363, 0.512, 6.048], [7.898, 2.487, 9.518], [0.913, 1.634, 14.664], [7.773, 0.113, 8.293], [4.617, 10.363, 9.92], [8.379, 9.39, 6.123], [0.164, 4.183, 16.263], [7.14, 9.61, 7.18], [4.124, 10.233, 6.929], [3.674, 7.267, 7.701], [3.798, 3.477, 10.98], [10.28, 2.947, 6.529], [0.559, 7.693, 11.267], [9.567, 10.013, 12.523], [2.982, 9.25, 12.331], [7.868, 3.222, 10.967], [10.476, 0.364, 19.356], [0.056, 8.493, 7.586], [9.87, 8.713, 6.133], [2.25, 3.054, 11.112], [1.924, 8.074, 12.023], [10.459, 6.391, 11.981], [8.227, 5.649, 16.307], [7.98, 2.382, 12.348], [2.169, 2.307, 12.531], [9.252, 5.818, 6.582], [8.962, 2.128, 7.067], [5.608, 9.017, 10.074], [10.351, 4.768, 11.957], [9.746, 4.379, 5.938], [3.961, 7.389, 9.296], [6.796, 8.162, 7.843], [7.65, 5.815, 6.988], [4.055, 0.388, 8.423], [0.745, 3.134, 7.845], [3.396, 10.03, 10.954], [5.18, 6.747, 22.762], [8.716, 7.244, 20.625], [5.262, 0.271, 18.604], [9.148, 4.22, 17.872], [5.179, 2.863, 24.236], [6.917, 8.248, 20.133], [3.429, 4.159, 23.866], [1.868, 0.179, 18.384], [1.68, 2.864, 24.238], [6.931, 9.41, 23.863], [10.43, 0.38, 22.477], [6.929, 2.91, 22.281], [3.636, 6.891, 18.73], [5.182, 8.116, 24.234], [5.179, 10.556, 24.288], [1.83, 6.473, 17.115], [3.427, 2.909, 22.281], [1.513, 5.74, 18.911], [3.43, 9.41, 23.863], [5.079, 9.398, 20.19], [6.927, 4.16, 23.866], [10.432, 2.404, 20.148], [3.393, 9.289, 18.015], [0.335, 4.144, 19.322], [3.43, 0.382, 22.474], [2.32, 10.329, 13.333], [8.677, 6.746, 22.764], [10.433, 8.16, 22.277], [1.722, 9.337, 19.988], [8.549, 1.839, 20.695], [10.43, 9.407, 23.865], [5.251, 1.632, 20.579], [3.431, 5.632, 22.476], [7.287, 1.848, 14.797], [8.839, 0.337, 16.763], [1.679, 6.746, 22.761], [8.017, 3.248, 16.601], [8.497, 9.753, 20.423], [7.797, 4.463, 19.318], [8.68, 8.115, 24.234], [8.679, 10.556, 24.293], [6.826, 3.001, 20.158], [6.98, 9.598, 18.515], [9.864, 6.231, 18.293], [10.43, 2.907, 22.284], [6.195, 2.568, 16.58], [10.162, 8.678, 20.226], [3.6, 2.84, 20.158], [1.793, 1.877, 20.648], [5.181, 1.496, 22.763], [3.431, 8.159, 22.279], [1.679, 5.305, 24.289], [5.179, 5.306, 24.29], [5.142, 5.482, 18.948], [1.679, 1.496, 22.765], [8.681, 2.865, 24.238], [6.834, 6.915, 18.465], [5.206, 4.235, 20.554], [8.676, 5.305, 24.292], [6.928, 5.632, 22.476], [1.617, 6.872, 20.558], [6.933, 8.16, 22.278], [1.679, 8.114, 24.232], [6.932, 0.384, 22.475], [1.68, 10.555, 24.291], [3.449, 8.269, 20.157], [10.428, 4.16, 23.867], [1.651, 2.082, 17.392], [5.277, 6.9, 20.63], [2.571, 7.84, 15.157], [8.681, 1.497, 22.766], [10.427, 5.632, 22.478], [0.955, 6.212, 14.996], [6.339, 7.396, 14.05], [6.94, 1.568, 18.598], [6.81, 0.998, 13.3], [4.444, 5.911, 16.521], [5.208, 0.872, 16.736], [3.428, 7.68, 16.718], [7.761, 8.528, 15.985], [9.87, 9.647, 14.095], [1.468, 2.983, 15.854], [9.416, 2.266, 18.403], [6.22, 9.983, 14.291], [1.064, 9.964, 16.662], [10.033, 7.59, 15.973], [9.918, 9.45, 15.991], [5.452, 3.64, 18.122], [9.474, 8.832, 18.184], [8.281, 3.944, 14.507], [5.133, 8.428, 16.166], [5.537, 3.904, 15.172], [8.566, 0.377, 18.644], [8.458, 7.129, 17.323], [3.489, 1.267, 18.867], [2.877, 4.15, 15.292], [3.064, 4.463, 19.116]]}, "run_times": ["melt and quench of 2 cells with the learned potential PET-MAD, 64 runs (169 atoms): 2,121 to 4,996 s each on 4 vCPUs (AMD EPYC, Intel Xeon).", "r²SCAN relaxation, 128 runs (169 atoms): 104 to 1,045 s each on 16 vCPUs (AMD EPYC, Intel Xeon).", "HSE06 single point, 4 runs (169 atoms): 406 to 755 s each on 16 vCPUs (AMD EPYC)."]}